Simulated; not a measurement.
{"formula": "AgNiPd2O6", "space_group": "C2/m", "property": "electric field gradients and quadrupole couplings", "method": {"name": "r²SCAN+U (U = 2.4 eV on Ni)", "program": "our DFT code", "known_error": "In our tests on 74 crystals, none a known magnet or with a U, 83 quadrupole couplings lay typically 10% from the measured ones, but small ones can be far off, and in four salts with nearly degenerate d orbitals Fe's Mössbauer splittings were mostly 1.6 to 3 times too large."}, "notes": ["The gradients are for atoms at rest. Vzz is the tensor's principal value of largest size. A coupling is the size of eQVzz/h, for the isotope's tabulated quadrupole moment Q (Stone, IAEA, INDC(NDS)-0833, 2021). A site's number counts its element's sites in the structure's order.", "The gradient at Ni is less sure than the known error says. In our repeats of gradients over 0.3 × 10²¹ V/m² that passed our other checks, our DFT code's and VASP's sizes differed by over a quarter at 17 of 48 sites of Ni and 12 of 44 of Ir, against 4% of all others.", "The gradients are those of the magnetic state, whose order, uneven filling of the orbitals or slight distortion can give a site a gradient or an asymmetry that the structure's symmetry forbids. Where it makes a site's atoms differ, the largest is given. An NQR line leaves out the hyperfine field of that order, which would split it.", "The remaining notes are on the crystal's structure and ground state.", "r²SCAN+U can choose the wrong magnetic order, or give one to a crystal that really has none."], "caution": "Some of these results are doubtful; see the notes after them.", "structure": {"cell": {"a": 5.223, "b": 8.906, "c": 5.915, "beta": 106.85}, "sites": [["Ag", "2a", 0, 0, 0], ["Ni", "2d", 0, 0.5, 0.5], ["Pd", "4h", 0, 0.1668, 0.5], ["O", "4i", 0.2089, 0, 0.6897], ["O", "8j", 0.2215, 0.3427, 0.6727]], "relaxed_in": "r²SCAN+U (U = 2.4 eV on Ni)", "starting_structure": "a calculated one, made by putting other elements into a structure from the Materials Project or the Crystallography Open Database and relaxing it with the learned potential PET-OMat"}, "values": {"sites": {"Ag": {"Vzz_1e21_V_per_m2": -6.35, "asymmetry": 0.43}, "Ni": {"Vzz_1e21_V_per_m2": -3.2, "asymmetry": 0.31, "isotope": "61Ni", "quadrupole_coupling_size_MHz": 12.5, "highest_NQR_line_MHz": 6.37}, "Pd": {"Vzz_1e21_V_per_m2": null}, "O1": {"Vzz_1e21_V_per_m2": -8.54, "asymmetry": 0.47, "Vzz_axis": "towards a neighbouring Ni", "isotope": "17O", "quadrupole_coupling_size_MHz": 5.29, "highest_NQR_line_MHz": 1.53}, "O2": {"Vzz_1e21_V_per_m2": -4.68, "asymmetry": 0.39, "Vzz_axis": "at 37° to its shortest bond (to Ni)", "isotope": "17O", "quadrupole_coupling_size_MHz": 2.9, "highest_NQR_line_MHz": 0.845}}}, "ground_state": {"method": "r²SCAN+U", "program": "our DFT code", "energy_above_hull_meV_per_atom": 54, "magnetic_order": "ferromagnetic", "kind_of_order_is_decided_in_this_method": false}, "notes_on_the_results": {"notes": ["In 10²¹ V/m², Vzz comes out as −1.05 (asymmetry 0.07) at Pd. That isn't given as a value, since it's what is left of large parts that cancel, on which our codes have disagreed.", "By Löwdin's projections, O1's p orbital along the axis of Vzz holds 1.79 electrons, and the two across it 1.55 each on average; O2's p orbital along the axis of Vzz holds 1.71 electrons, and the two across it 1.59 each on average. These counts move charge from anions to cations, so they compare only between sites with like neighbours, and to about 0.03 electron. In our tests such counts followed large changes of a gradient, but not always those of about 10%.", "At Ag and Ni, a coarser mesh of k-points may change the gradient by up to a quarter, or by 0.04 × 10²¹ V/m² where it is small.", "The remaining notes are on the crystal's structure and ground state.", "The magnetic order is undecided, since the lowest states are too close to rank with confidence.", "The gap depends on the order: in r²SCAN+U and on the same k-points, another state, with opposed spins and no net moment, has a gap of 0.40 eV.", "The electrons with a U may settle in several states, and this is the lowest that a search found in this cell.", "The crystal comes out as a metal with its U, which suits insulators: a U favours moments, and an order of charges or orbitals that would open a gap can be missed."]}, "run_times": {"this_property": ["Our DFT code, r²SCAN+U single point with electric field gradients, 2 runs (10 atoms, spin-polarised): 80 s (1,440 k-points) and 2.3 min (3,000 k-points) on 16 vCPUs (AMD EPYC).", "Our DFT code, r²SCAN+U single point (10 atoms, 720 k-points, spin-polarised): 49 s on 16 vCPUs (AMD EPYC).", "Together these used 71 vCPU-minutes."]}}